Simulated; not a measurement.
{"formula": "KAs4O6I", "space_group": "P6/mmm", "property": "lattice thermal conductivity", "of": {"temperature_K": 300}, "method": {"name": "the phonons' Boltzmann equation with three-phonon, four-phonon and isotope scattering, and wave-like tunnelling between branches, on forces from r²SCAN+rVV10", "program": "The DFT code, phono3py 4.13 and FourPhonon 1.3, with our own scripts for the force constants", "known_error": "In our test of r²SCAN+rVV10 near 300 K on 14 crystals of layers or chains, and none of molecules, it was typically a factor of 1.4 from the measured value, and mostly too high."}, "notes": ["The conductivity is a mean over directions, for the perfect lattice as it is at 0 K, whether or not that survives to this temperature.", "The force constants were fitted to the forces in 62 randomly displaced supercells, with Born charges found by perturbation theory with r²SCAN.", "Across weak bonds the value is the least sure: in three layered crystals, other random supercells moved it by 11 to 24%, and the ratio of the best direction to the worst by up to 37%.", "The strongest bonds set the cubic forces' share, which says little of a loosely held atom.", "The carriers' medians are weighted by the heat that each mode carries, and that of the free path needn't be the product of the other two. These medians follow whichever modes still carry the heat, so more scattering can raise them.", "The carriers' speed along a direction is only its part that way, and the figures that name no direction are of the mean.", "Branches are counted from the lowest at each wavevector.", "The phonons' mesh has 847 wavevectors, and a listed mode's share of the heat is that of all its equivalent wavevectors together. The modes nearest Γ also stand for the longer waves that the mesh misses, so their shares, and those of the lowest frequencies, depend on the mesh. The four-phonon rates are sampled at random, so the lifetime and share of a mode that is scattered mostly that way can be far off.", "Tunnelling between branches is in the conductivity, and is left out of the shares of the heat and of the medians.", "The grains' walls are taken to scatter every phonon. The values by axis within one grain have the bulk crystal's tunnelling.", "Wavevectors q are in the reciprocal axes of the conventional cell.", "The values leave out spin–orbit coupling.", "The remaining notes are on the crystal's structure and ground state.", "The gap in r²SCAN+rVV10 is typically 20 to 30% too narrow, by our tests."], "caution": "Some of these results are doubtful; see the notes after them.", "values": {"conductivity_W_per_m_K": 3.9, "conductivity_by_axis_W_per_m_K": {"a": 5.5, "b": 5.5, "c": 0.65}, "isotopically_pure_conductivity_W_per_m_K": 3.9, "conductivity_in_100_nm_grains_W_per_m_K": 3.5, "conductivity_by_axis_within_one_100_nm_grain_W_per_m_K": {"a": 5.0, "b": 5.0, "c": 0.46}, "frequency_below_which_heat_is_carried_in_100_nm_grains_cm-1": {"50%": 124, "90%": 229}, "percent_of_heat_by_the_lowest_three_branches_in_100_nm_grains": 22, "lattice_thermal_diffusivity_mm2_per_s": 2.1, "isochoric_heat_capacity_MJ_per_m3_K": 1.83, "heat_carriers": {"median_free_path_nm": 5.5, "median_speed_km_per_s": 3.0, "median_lifetime_ps": 2.1, "percent_of_heat_capacity_that_carries_half_the_heat": 8.9}, "heat_carriers_along_the_best_direction": {"median_speed_km_per_s": 2.5, "median_lifetime_ps": 1.9, "percent_of_heat_capacity_that_carries_half_the_heat": 4.9}, "heat_carriers_along_the_worst_direction": {"median_speed_km_per_s": 1.8, "median_lifetime_ps": 10, "percent_of_heat_capacity_that_carries_half_the_heat": 0.15}, "frequency_below_which_heat_is_carried_cm-1": {"50%": 106, "90%": 226}, "percent_of_heat_by_frequency_cm-1": {"0 to 50": 21, "50 to 100": 27, "100 to 150": 17, "150 to 200": 16, "200 to 250": 11, "250 to 300": 2, "over 300": 4}, "percent_of_heat_by_branch": {"1": 4, "2": 9, "3": 14, "4": 7, "5": 5, "6": 2, "7 to 36": 58}, "modes_that_carry_the_most_heat": [{"branch": 3, "at": "q = (1/11, 0, 0)", "equivalent_wavevectors": 6, "frequency_cm-1": 39, "speed_km_per_s": 5.2, "lifetime_ps": 24, "percent_of_heat": 4.8}, {"branch": 3, "at": "q = (1/11, 0, 1/7)", "equivalent_wavevectors": 12, "frequency_cm-1": 40, "speed_km_per_s": 5.0, "lifetime_ps": 13, "percent_of_heat": 3.9}, {"branch": 3, "at": "q = (0, 0, 1/7)", "equivalent_wavevectors": 2, "frequency_cm-1": 15, "speed_km_per_s": 2.8, "lifetime_ps": 110, "percent_of_heat": 1.7}, {"branch": 3, "at": "q = (1/11, 0, 2/7)", "equivalent_wavevectors": 12, "frequency_cm-1": 43, "speed_km_per_s": 4.2, "lifetime_ps": 6.2, "percent_of_heat": 1.1}, {"branch": 2, "at": "q = (1/11, 1/11, 1/7)", "equivalent_wavevectors": 12, "frequency_cm-1": 39, "speed_km_per_s": 2.9, "lifetime_ps": 9.4, "percent_of_heat": 0.8}, {"branch": 4, "at": "q = (2/11, 1/11, 3/7)", "equivalent_wavevectors": 24, "frequency_cm-1": 64, "speed_km_per_s": 3.2, "lifetime_ps": 4.2, "percent_of_heat": 0.8}, {"branch": 2, "at": "q = (2/11, 1/11, 1/7)", "equivalent_wavevectors": 24, "frequency_cm-1": 50, "speed_km_per_s": 2.9, "lifetime_ps": 5.0, "percent_of_heat": 0.7}, {"branch": 2, "at": "q = (1/11, 1/11, 0)", "equivalent_wavevectors": 6, "frequency_cm-1": 38, "speed_km_per_s": 3.0, "lifetime_ps": 16, "percent_of_heat": 0.7}], "heat_capacity_weighted_anharmonic_linewidth_percent_of_frequency": 3.5, "that_linewidth_without_four_phonon_scattering_percent": 2.3, "cubic_forces_at_classical_thermal_displacements_percent_of_harmonic": 15, "four_phonon_percent_of_heat_carrying_phonons_scattering": 23, "tunnelling_percent_of_conductivity": 11}, "structure": {"cell": {"a": 5.276, "c": 9.009}, "sites": [["K", "1a", 0, 0, 0], ["As", "4h", "1/3", "2/3", 0.2837], ["O", "6i", 0.5, 0, 0.1755], ["I", "1b", 0, 0, 0.5]], "relaxed_in": "r²SCAN+rVV10", "starting_structure": "a measured one from the Crystallography Open Database"}, "ground_state": {"method": "r²SCAN+rVV10", "program": "dft", "energy_above_hull_meV_per_atom": 0, "magnetic_order": "none"}, "notes_on_the_results": {"notes": ["The conductivity would be 39% higher without four-phonon scattering, and 3% lower in the relaxation-time approximation.", "Our own correction for the longest sound waves, which phono3py's mesh samples poorly, gives 5% of the conductivity.", "Tunnelling isn't calculated again for the mean values without four-phonon scattering, with one isotope of each element and in grains, but is held at 0.42 W/(m K).", "By the fitted force constants, the lowest optical mode at Γ is 45 cm⁻¹, moving the atoms mostly perpendicular to c, with 76% of its kinetic energy on As and 24% on O; and the lowest mode of the waves that double the cell, at A, is 20 cm⁻¹, moving the atoms mostly perpendicular to c, with 57% of its kinetic energy on As, 25% on I and 18% on O. Under 40 cm⁻¹ the fit can be off by tens of cm⁻¹, and can hide a weak instability.", "In its harmonic spectrum, by frozen waves, a mode at Γ or on the zone's boundary is too soft, beside the calculation's noise, to be sure of its frequency or that it's real."]}, "run_times": {"this_property": ["Drawing of randomly displaced supercells: 1 s on 4 vCPUs (AMD EPYC).", "r²SCAN+rVV10 single point, 60 runs: from 8 s (36 atoms, 2×2×2 k-mesh) to 18 s (60 atoms, 2×2×2 k-mesh) on 16 vCPUs (AMD EPYC), summing to 12 min.", "r²SCAN+rVV10 single point, 6 runs (36 atoms, 6 k-points): 16 to 19 s each on 4 vCPUs (AMD EPYC), summing to 1.8 min.", "r²SCAN DFPT permittivity and Born charges with their ground state (12 atoms, 75 k-points, further k-points of its own for the field's response): 17 s on 16 vCPUs (AMD EPYC).", "phono3py and FourPhonon, phonon Boltzmann transport with three-phonon scattering and randomly sampled four-phonon processes, after a fit of force constants to given forces (12 atoms, 847 three-phonon q-points): 3.2 min on 16 vCPUs (AMD EPYC).", "Together these used 4.3 vCPU-hours."]}}